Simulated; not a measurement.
{"formula": "Cu2ZnIn", "space_group": "P4/mmm", "property": "Bader charges", "method": {"name": "r²SCAN, with Bader's analysis of the density", "program": "our DFT code", "known_error": "In our tests on over 100 crystals, our DFT code's and VASP's mean charges of an element differed by 0.01 e in the median, and by about 0.3 e at most, in perchlorates, where our DFT code's match a calculation with all the electrons."}, "notes": ["A Bader charge is not an oxidation state: in a salt it's usually smaller, and in an alloy it also counts how the atoms share the space.", "Our own script averages the atoms' charges, and gives any maximum of the density on a bond between two like atoms of a non-metal or metalloid to those atoms.", "Electrons between the atoms, as in an electride, count as an atom's unless the density has a maximum there."], "values": {"mean_charges_e": {"Cu": -0.19, "Zn": 0.2, "In": 0.19}, "mean_basin_volumes_Å3": {"Cu": 13.6, "Zn": 12.5, "In": 18.3}}, "structure": {"cell": {"a": 3.059, "c": 6.189}, "sites": [["Cu", "2g", 0, 0, 0.2134], ["Zn", "1c", 0.5, 0.5, 0], ["In", "1d", 0.5, 0.5, 0.5]], "relaxed_in": "r²SCAN", "starting_structure": "a calculated one from the Alexandria database"}, "ground_state": {"method": "r²SCAN", "program": "our DFT code", "energy_above_hull_meV_per_atom": 77, "magnetic_order": "none"}, "notes_on_the_results": {"notes": ["The remaining notes are on the crystal's structure and ground state.", "The crystal's relaxation began in space group Pmmm with 4 atoms in the primitive cell, and ended within 0.03 Å of the higher symmetry of space group P4/mmm."]}, "run_times": {"this_property": ["Our DFT code, r²SCAN single point with Bader charges (4 atoms, 3,600 k-points): 46 s on 4 vCPUs (Intel Xeon)."]}}